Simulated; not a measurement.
{"material": "amorphous Mg₀.₆Ti₀.₄O₁.₄ on GaAs", "family": "amorphous insulators on silicon, germanium and other cubic channels", "design": {"channel": "GaAs", "host": "Mg", "guest": "Ti", "share": 0.4, "nitrogen": 0}, "what": "one periodic stack of amorphous Mg₀.₆Ti₀.₄O₁.₄ and GaAs(001), with two interfaces", "formula": "Ga48Mg36Ti24As40O96", "method": "A stack is periodic, with two abrupt interfaces on GaAs(001), and has no native oxide, interlayer, hydrogen or fixed charge. Both of the channel's faces end in Ga. The insulator has just enough extra anions to take the electrons of the faces' cut bonds. The insulator was melted and quenched between the faces by the learned potential PET-MAD, with every mass set to 25 u, under restraints that keep the channel whole, its back bonds free of anions, the anions apart and the film unpolarised. Then r²SCAN relaxed it for up to about eight steps at one k-point, with the channel's inner planes held, and lined up the two sides by the potentials at their atoms. The insulator's edges are medians over 6 cells of the glass alone, which PET-MAD quenched and r²SCAN relaxed. They are from PBE0 with 1/ε∞ of exact exchange, in one snapshot of PET-MAD's zero-point and 300 K vibrations. The channel's edges are HSE06's at r²SCAN's lattice, with the valence edge raised as spin–orbit coupling raises r²SCAN's. The code is our DFT code, but for the channel's lattice and spin–orbit shift and the glass's ε∞, which are VASP's.", "check_against_measurements": {"summary": "This method failed its check, against internal photoemission from one group on 12 channels and photoemission from seven groups on silicon. Between channels, a change in the insulator's conduction edge over the channel's valence edge was 0.68 eV off (root mean square), where 0.5 was allowed and predicting no change gives 0.70. A change of insulator was 0.69 eV off for electrons, against 0.64, and 0.87 for holes, against 0.92. Without silica, both were about twice as far off as predicting no change. Against internal photoemission, the conduction edges of insulators other than silica lay 0.5 eV too low on silicon, on average, and 0.5 eV too high on germanium. Barriers for holes were 0.7 eV too high on average, and Al₂O₃'s and HfO₂'s on silicon 0.9 to 2.3 eV too high. Nine of the alloy channels weren't compared, SiGe among them. The channel's gap, which the barrier for electrons subtracts, is unchecked, as are the density, the permittivity and the bonds.", "properties": {}}, "caveats": ["The potential feels no long-range field, and it sets where the ions near the interface end up, and so the interface's dipole. Melting eight pairs again in r²SCAN moved their mean barriers by up to 0.7 eV, and the standard errors leave that out.", "A stack has a gap if r²SCAN gives it over 0.3 eV at its one k-point. The others are averaged in, and the mean is unsound if they are the majority.", "By our own rule, a cell is partly crystallised if its cations' strongest Bragg peak is over half a perfect crystal's. Glassy ones have 0.15 to 0.4 of it, and some lie between.", "The hybrid's gaps of these glasses can miss those of real films by about 2 eV either way. Silica's is 9.9 eV against a measured 8.9 (Afanas'ev and Stesmans, 2000)."], "this_stack": {"electron_barrier_ev": 2.055, "hole_barrier_ev": 2.565, "r2scan_gap_at_one_k_point_ev": 1.742}, "mean_of_all_stacks": {"electron_barrier_ev": 1.76, "hole_barrier_ev": 2.858, "percent_with_a_gap": 100.0}, "partly_crystallised": false, "strongest_bragg_peak_of_the_cations": 0.179, "mean_atom_of_the_channel_faces": {"bonds_to_insulator_anions": 1.938, "bonds_to_insulator_cations": 0.375, "bonds_along_the_face": 0.0, "share_with_under_four_bonds": 0.062}, "largest_force_left_ev_angstrom": 0.066, "quench_ps": 14.7, "structure_from_learned_potential": {"lattice_angstrom": [[11.336, 0.0, 0.0], [0.0, 11.336, 0.0], [0.0, 0.0, 32.212]], "sites_fractional": [["Ga", 0.0249, 0.0034, 0.4319], ["Ga", 0.2385, 0.23, 0.4457], ["Ga", 0.0197, 0.523, 0.4424], ["Ga", 0.2404, 0.7186, 0.4468], ["Ga", 0.5089, 0.0152, 0.4427], ["Ga", 0.7293, 0.2205, 0.4314], ["Ga", 0.5207, 0.5329, 0.4469], ["Ga", 0.7365, 0.7404, 0.4409], ["As", 0.1265, 0.3727, 0.4011], ["As", 0.375, 0.1279, 0.3976], ["As", 0.1393, 0.8597, 0.3966], ["As", 0.3781, 0.6221, 0.3977], ["As", 0.6224, 0.3818, 0.3992], ["As", 0.8796, 0.1174, 0.3926], ["As", 0.6198, 0.8749, 0.3979], ["As", 0.8767, 0.627, 0.3983], ["Ga", 0.003, 0.2536, 0.3524], ["Ga", 0.2544, 0.9999, 0.3529], ["Ga", 0.0005, 0.7496, 0.3523], ["Ga", 0.2524, 0.4971, 0.3539], ["Ga", 0.4989, 0.2541, 0.3534], ["Ga", 0.7462, 0.994, 0.3516], ["Ga", 0.4973, 0.7497, 0.3528], ["Ga", 0.7507, 0.4993, 0.3533], ["As", 0.125, 0.125, 0.3079], ["As", 0.375, 0.375, 0.3079], ["As", 0.125, 0.625, 0.3079], ["As", 0.375, 0.875, 0.3079], ["As", 0.625, 0.125, 0.3079], ["As", 0.875, 0.375, 0.3079], ["As", 0.625, 0.625, 0.3079], ["As", 0.875, 0.875, 0.3079], ["Ga", 0.0, 0.0, 0.2639], ["Ga", 0.25, 0.25, 0.2639], ["Ga", 0.0, 0.5, 0.2639], ["Ga", 0.25, 0.75, 0.2639], ["Ga", 0.5, 0.0, 0.2639], ["Ga", 0.75, 0.25, 0.2639], ["Ga", 0.5, 0.5, 0.2639], ["Ga", 0.75, 0.75, 0.2639], ["As", 0.125, 0.375, 0.22], ["As", 0.375, 0.125, 0.22], ["As", 0.125, 0.875, 0.22], ["As", 0.375, 0.625, 0.22], ["As", 0.625, 0.375, 0.22], ["As", 0.875, 0.125, 0.22], ["As", 0.625, 0.875, 0.22], ["As", 0.875, 0.625, 0.22], ["Ga", 0.0, 0.25, 0.176], ["Ga", 0.25, 0.0, 0.176], ["Ga", 0.0, 0.75, 0.176], ["Ga", 0.25, 0.5, 0.176], ["Ga", 0.5, 0.25, 0.176], ["Ga", 0.75, 0.0, 0.176], ["Ga", 0.5, 0.75, 0.176], ["Ga", 0.75, 0.5, 0.176], ["As", 0.125, 0.125, 0.132], ["As", 0.375, 0.375, 0.132], ["As", 0.125, 0.625, 0.132], ["As", 0.375, 0.875, 0.132], ["As", 0.625, 0.125, 0.132], ["As", 0.875, 0.375, 0.132], ["As", 0.625, 0.625, 0.132], ["As", 0.875, 0.875, 0.132], ["Ga", 0.9944, 0.0056, 0.087], ["Ga", 0.2449, 0.2566, 0.0845], ["Ga", 0.9993, 0.5044, 0.0902], ["Ga", 0.2452, 0.7544, 0.0879], ["Ga", 0.4852, 0.0159, 0.0877], ["Ga", 0.7498, 0.248, 0.0884], ["Ga", 0.5009, 0.5012, 0.0892], ["Ga", 0.7454, 0.754, 0.0894], ["As", 0.122, 0.3955, 0.0436], ["As", 0.3743, 0.1441, 0.0356], ["As", 0.1329, 0.896, 0.0419], ["As", 0.3751, 0.6257, 0.047], ["As", 0.6391, 0.3881, 0.0458], ["As", 0.8625, 0.1232, 0.0412], ["As", 0.6142, 0.8852, 0.0491], ["As", 0.8746, 0.6294, 0.0465], ["Ga", 0.9796, 0.2754, 0.0057], ["Ga", 0.2712, 0.0003, 0.9877], ["Ga", 0.001, 0.7619, 0.0099], ["Ga", 0.2649, 0.5099, 0.997], ["Ga", 0.532, 0.2723, 0.9968], ["Ga", 0.6973, 0.0226, 0.0004], ["Ga", 0.4736, 0.7805, 0.0082], ["Ga", 0.7876, 0.4823, 0.9995], ["O", 0.0371, 0.245, 0.5183], ["O", 0.787, 0.8322, 0.7974], ["O", 0.4014, 0.4697, 0.6517], ["O", 0.7736, 0.385, 0.8893], ["Ti", 0.0557, 0.2293, 0.6604], ["Mg", 0.8739, 0.1371, 0.5883], ["O", 0.4196, 0.5835, 0.5749], ["O", 0.1766, 0.8707, 0.8239], ["O", 0.9631, 0.2389, 0.7161], ["O", 0.4439, 0.9629, 0.6872], ["O", 0.3094, 0.8887, 0.5731], ["O", 0.2947, 0.2582, 0.4981], ["Ti", 0.1139, 0.7233, 0.8234], ["Ti", 0.3044, 0.5488, 0.6876], ["O", 0.5529, 0.3516, 0.9435], ["Ti", 0.6733, 0.5119, 0.6936], ["Mg", 0.1503, 0.0458, 0.7885], ["O", 0.2386, 0.6426, 0.9593], ["O", 0.9794, 0.7359, 0.5438], ["O", 0.1991, 0.5106, 0.5536], ["O", 0.9492, 0.477, 0.4937], ["Ti", 0.651, 0.9269, 0.5901], ["Ti", 0.5096, 0.6097, 0.8502], ["O", 0.4598, 0.1944, 0.8706], ["Mg", 0.1277, 0.0505, 0.6058], ["Ti", 0.9006, 0.3322, 0.5135], ["O", 0.126, 0.6184, 0.4705], ["O", 0.8862, 0.3749, 0.9739], ["O", 0.8937, 0.6931, 0.6414], ["Ti", 0.8578, 0.678, 0.5877], ["O", 0.9875, 0.0005, 0.7666], ["O", 0.254, 0.0805, 0.8436], ["O", 0.5059, 0.0069, 0.6005], ["O", 0.866, 0.8702, 0.7122], ["O", 0.4258, 0.7682, 0.6382], ["Mg", 0.6137, 0.9893, 0.6932], ["Mg", 0.3207, 0.5741, 0.772], ["O", 0.9903, 0.4435, 0.7585], ["O", 0.8919, 0.0366, 0.9357], ["O", 0.8183, 0.5572, 0.7172], ["O", 0.6505, 0.6294, 0.8869], ["O", 0.6819, 0.8973, 0.644], ["Mg", 0.4248, 0.3467, 0.5252], ["Mg", 0.9654, 0.824, 0.9032], ["Mg", 0.7648, 0.7664, 0.6766], ["O", 0.2144, 0.039, 0.9349], ["O", 0.865, 0.2475, 0.8004], ["Mg", 0.5165, 0.388, 0.7784], ["O", 0.6937, 0.9101, 0.9562], ["O", 0.4413, 0.9844, 0.4925], ["O", 0.5716, 0.7593, 0.8252], ["Ti", 0.3219, 0.0749, 0.6963], ["O", 0.6359, 0.2876, 0.8028], ["Ti", 0.905, 0.8666, 0.5277], ["O", 0.3376, 0.3435, 0.5803], ["O", 0.3552, 0.6691, 0.7208], ["O", 0.7103, 0.6261, 0.5776], ["O", 0.0133, 0.0716, 0.6556], ["O", 0.6245, 0.6525, 0.6703], ["Mg", 0.8583, 0.3999, 0.6128], ["Mg", 0.8904, 0.5824, 0.7722], ["O", 0.0882, 0.1943, 0.9739], ["O", 0.1981, 0.5658, 0.6437], ["Mg", 0.5898, 0.1457, 0.8326], ["O", 0.3115, 0.394, 0.9624], ["Ti", 0.6295, 0.8698, 0.7857], ["O", 0.0525, 0.6969, 0.8744], ["O", 0.2607, 0.0159, 0.6429], ["O", 0.7884, 0.2572, 0.4843], ["Mg", 0.468, 0.3306, 0.6798], ["Mg", 0.6641, 0.7068, 0.5247], ["O", 0.0877, 0.235, 0.604], ["Mg", 0.6765, 0.7299, 0.9366], ["O", 0.5091, 0.7158, 0.956], ["O", 0.7885, 0.8036, 0.4921], ["Ti", 0.326, 0.2332, 0.8424], ["O", 0.1441, 0.2285, 0.7908], ["O", 0.7383, 0.107, 0.7082], ["O", 0.5661, 0.8105, 0.5592], ["O", 0.7163, 0.5626, 0.9573], ["O", 0.9998, 0.7224, 0.7812], ["Ti", 0.6586, 0.4701, 0.9112], ["O", 0.7541, 0.3351, 0.7215], ["Mg", 0.4741, 0.7782, 0.6963], ["Mg", 0.3705, 0.1106, 0.5238], ["Mg", 0.559, 0.1673, 0.594], ["O", 0.3556, 0.8626, 0.9799], ["O", 0.2044, 0.0923, 0.5474], ["Mg", 0.2614, 0.2769, 0.7437], ["O", 0.389, 0.6138, 0.8908], ["O", 0.5152, 0.2094, 0.5388], ["O", 0.9866, 0.9568, 0.486], ["Mg", 0.9183, 0.0535, 0.7064], ["Ti", 0.9103, 0.3908, 0.7126], ["O", 0.9818, 0.413, 0.6615], ["O", 0.5475, 0.4422, 0.7202], ["O", 0.8418, 0.2262, 0.6384], ["O", 0.6238, 0.0264, 0.7915], ["Mg", 0.0283, 0.5697, 0.6394], ["O", 0.7167, 0.4203, 0.6496], ["Ti", 0.0461, 0.0971, 0.9278], ["O", 0.9794, 0.0192, 0.5597], ["O", 0.0583, 0.9604, 0.8881], ["O", 0.7813, 0.5563, 0.8155], ["O", 0.1327, 0.1051, 0.4592], ["Ti", 0.075, 0.0854, 0.5162], ["O", 0.4034, 0.2077, 0.7132], ["O", 0.949, 0.5373, 0.5846], ["Ti", 0.3099, 0.4928, 0.5989], ["O", 0.2697, 0.3498, 0.8779], ["O", 0.8377, 0.3063, 0.5625], ["Ti", 0.007, 0.3123, 0.7957], ["Mg", 0.7471, 0.7064, 0.842], ["Mg", 0.1848, 0.2895, 0.5553], ["O", 0.6093, 0.8408, 0.7314], ["O", 0.7978, 0.8285, 0.8881], ["Mg", 0.1741, 0.3191, 0.933], ["Mg", 0.4115, 0.8488, 0.5275], ["Mg", 0.5443, 0.6672, 0.6094], ["O", 0.6741, 0.0839, 0.884], ["O", 0.8041, 0.8482, 0.5725], ["Mg", 0.7343, 0.1966, 0.7632], ["O", 0.5386, 0.4515, 0.8722], ["O", 0.3284, 0.7381, 0.4931], ["Mg", 0.1522, 0.4721, 0.8594], ["Mg", 0.0537, 0.5795, 0.5311], ["O", 0.6319, 0.1133, 0.4578], ["O", 0.0399, 0.2221, 0.8975], ["O", 0.1916, 0.2236, 0.6868], ["O", 0.6307, 0.6399, 0.4688], ["Ti", 0.2151, 0.9551, 0.8757], ["O", 0.6095, 0.139, 0.9747], ["O", 0.2055, 0.5951, 0.8171], ["Mg", 0.6631, 0.156, 0.5154], ["O", 0.5779, 0.2226, 0.6497], ["O", 0.0044, 0.4019, 0.8415], ["O", 0.3733, 0.2978, 0.7955], ["Mg", 0.7653, 0.3864, 0.826], ["O", 0.4641, 0.5448, 0.8026], ["Mg", 0.9433, 0.3727, 0.9022], ["Mg", 0.4038, 0.4217, 0.911], ["Mg", 0.0857, 0.624, 0.9303], ["Ti", 0.3772, 0.915, 0.6211], ["Ti", 0.7628, 0.9756, 0.9101], ["Ti", 0.9177, 0.8614, 0.7635], ["Ti", 0.3574, 0.7285, 0.9323], ["Mg", 0.5762, 0.1914, 0.9167], ["O", 0.2504, 0.0321, 0.7413], ["O", 0.7111, 0.0759, 0.5697], ["O", 0.0846, 0.4628, 0.918], ["O", 0.3127, 0.8409, 0.8964], ["O", 0.9862, 0.7437, 0.9555], ["O", 0.4416, 0.4835, 0.4921], ["Mg", 0.3307, 0.5881, 0.5201], ["O", 0.2673, 0.4531, 0.7302], ["Ti", 0.7219, 0.245, 0.6725]]}, "structure_after_r2scan": {"lattice_angstrom": [[11.336, 0.0, 0.0], [0.0, 11.336, 0.0], [0.0, 0.0, 32.212]], "sites_fractional": [["Ga", 0.0233, 0.0004, 0.4307], ["Ga", 0.2361, 0.2265, 0.4448], ["Ga", 0.0178, 0.5191, 0.4416], ["Ga", 0.2391, 0.7142, 0.446], ["Ga", 0.5068, 0.0109, 0.4412], ["Ga", 0.7281, 0.2154, 0.4305], ["Ga", 0.5206, 0.5283, 0.4454], ["Ga", 0.7362, 0.7367, 0.4394], ["As", 0.1254, 0.3704, 0.4006], ["As", 0.3742, 0.1266, 0.3968], ["As", 0.1392, 0.8575, 0.3961], ["As", 0.3776, 0.6195, 0.3968], ["As", 0.623, 0.3783, 0.3986], ["As", 0.8794, 0.1154, 0.3919], ["As", 0.6191, 0.8715, 0.3971], ["As", 0.877, 0.625, 0.3973], ["Ga", 0.0022, 0.2526, 0.3522], ["Ga", 0.253, 0.9987, 0.3527], ["Ga", 0.0002, 0.749, 0.3521], ["Ga", 0.2507, 0.4956, 0.3537], ["Ga", 0.4985, 0.253, 0.3531], ["Ga", 0.7451, 0.9925, 0.3515], ["Ga", 0.4961, 0.7477, 0.3524], ["Ga", 0.7503, 0.498, 0.3531], ["As", 0.125, 0.125, 0.3079], ["As", 0.375, 0.375, 0.3079], ["As", 0.125, 0.625, 0.3079], ["As", 0.375, 0.875, 0.3079], ["As", 0.625, 0.125, 0.3079], ["As", 0.875, 0.375, 0.3079], ["As", 0.625, 0.625, 0.3079], ["As", 0.875, 0.875, 0.3079], ["Ga", 0.0, 0.0, 0.2639], ["Ga", 0.25, 0.25, 0.2639], ["Ga", 0.0, 0.5, 0.2639], ["Ga", 0.25, 0.75, 0.2639], ["Ga", 0.5, 0.0, 0.2639], ["Ga", 0.75, 0.25, 0.2639], ["Ga", 0.5, 0.5, 0.2639], ["Ga", 0.75, 0.75, 0.2639], ["As", 0.125, 0.375, 0.22], ["As", 0.375, 0.125, 0.22], ["As", 0.125, 0.875, 0.22], ["As", 0.375, 0.625, 0.22], ["As", 0.625, 0.375, 0.22], ["As", 0.875, 0.125, 0.22], ["As", 0.625, 0.875, 0.22], ["As", 0.875, 0.625, 0.22], ["Ga", 0.0, 0.25, 0.176], ["Ga", 0.25, 0.0, 0.176], ["Ga", 0.0, 0.75, 0.176], ["Ga", 0.25, 0.5, 0.176], ["Ga", 0.5, 0.25, 0.176], ["Ga", 0.75, 0.0, 0.176], ["Ga", 0.5, 0.75, 0.176], ["Ga", 0.75, 0.5, 0.176], ["As", 0.125, 0.125, 0.132], ["As", 0.375, 0.375, 0.132], ["As", 0.125, 0.625, 0.132], ["As", 0.375, 0.875, 0.132], ["As", 0.625, 0.125, 0.132], ["As", 0.875, 0.375, 0.132], ["As", 0.625, 0.625, 0.132], ["As", 0.875, 0.875, 0.132], ["Ga", 0.9956, 0.0042, 0.0864], ["Ga", 0.2477, 0.2535, 0.0841], ["Ga", 0.0013, 0.5024, 0.0897], ["Ga", 0.2465, 0.7524, 0.0874], ["Ga", 0.4874, 0.0132, 0.087], ["Ga", 0.7507, 0.2465, 0.0878], ["Ga", 0.5027, 0.4993, 0.0888], ["Ga", 0.7471, 0.7518, 0.0891], ["As", 0.1238, 0.3906, 0.0427], ["As", 0.3759, 0.1386, 0.0341], ["As", 0.134, 0.8931, 0.0405], ["As", 0.3755, 0.622, 0.0462], ["As", 0.6397, 0.3852, 0.0446], ["As", 0.8624, 0.1192, 0.0403], ["As", 0.6147, 0.8796, 0.048], ["As", 0.875, 0.6259, 0.0455], ["Ga", 0.9821, 0.2685, 0.0046], ["Ga", 0.2717, 0.9919, 0.9862], ["Ga", 0.0017, 0.7582, 0.0085], ["Ga", 0.2674, 0.5031, 0.996], ["Ga", 0.5354, 0.265, 0.9956], ["Ga", 0.6993, 0.0148, 0.9988], ["Ga", 0.4745, 0.7745, 0.0067], ["Ga", 0.7915, 0.4763, 0.9986], ["O", 0.0339, 0.2404, 0.5159], ["O", 0.787, 0.8184, 0.7944], ["O", 0.3988, 0.4585, 0.65], ["O", 0.7787, 0.376, 0.8874], ["Ti", 0.0522, 0.2233, 0.6583], ["Mg", 0.873, 0.1271, 0.5884], ["O", 0.417, 0.571, 0.5725], ["O", 0.1768, 0.8626, 0.8222], ["O", 0.9563, 0.23, 0.7128], ["O", 0.4437, 0.9507, 0.6855], ["O", 0.3083, 0.8835, 0.5708], ["O", 0.2936, 0.2548, 0.4968], ["Ti", 0.1156, 0.7145, 0.8216], ["Ti", 0.3014, 0.5373, 0.6857], ["O", 0.5583, 0.3437, 0.9419], ["Ti", 0.6675, 0.5031, 0.6927], ["Mg", 0.1465, 0.0377, 0.7868], ["O", 0.241, 0.6347, 0.9576], ["O", 0.9783, 0.729, 0.5421], ["O", 0.1963, 0.4937, 0.551], ["O", 0.9463, 0.4723, 0.4921], ["Ti", 0.6499, 0.9179, 0.589], ["Ti", 0.5126, 0.597, 0.849], ["O", 0.4662, 0.1811, 0.8696], ["Mg", 0.1277, 0.0472, 0.604], ["Ti", 0.8972, 0.3276, 0.5126], ["O", 0.1266, 0.6122, 0.4691], ["O", 0.8886, 0.3683, 0.9731], ["O", 0.8927, 0.6852, 0.6397], ["Ti", 0.8569, 0.6718, 0.5861], ["O", 0.9834, 0.9929, 0.7646], ["O", 0.252, 0.0746, 0.8419], ["O", 0.5049, 0.9981, 0.5993], ["O", 0.868, 0.8599, 0.7099], ["O", 0.4239, 0.7585, 0.6352], ["Mg", 0.6137, 0.9767, 0.6924], ["Mg", 0.3238, 0.5649, 0.7698], ["O", 0.9879, 0.4372, 0.7555], ["O", 0.896, 0.0277, 0.935], ["O", 0.8113, 0.5543, 0.7156], ["O", 0.6538, 0.6206, 0.8856], ["O", 0.6809, 0.8853, 0.6427], ["Mg", 0.4263, 0.3397, 0.5241], ["Mg", 0.9695, 0.8154, 0.9016], ["Mg", 0.7634, 0.7517, 0.6766], ["O", 0.2176, 0.0314, 0.9329], ["O", 0.8648, 0.2445, 0.7995], ["Mg", 0.5137, 0.3736, 0.7772], ["O", 0.6962, 0.9013, 0.9545], ["O", 0.4366, 0.9787, 0.4904], ["O", 0.5721, 0.7467, 0.8233], ["Ti", 0.3206, 0.0598, 0.6952], ["O", 0.6345, 0.2733, 0.8007], ["Ti", 0.9045, 0.8611, 0.5264], ["O", 0.3382, 0.3322, 0.5792], ["O", 0.355, 0.6579, 0.718], ["O", 0.7099, 0.619, 0.5754], ["O", 0.0056, 0.0658, 0.6509], ["O", 0.6184, 0.642, 0.6682], ["Mg", 0.8537, 0.3935, 0.6114], ["Mg", 0.8879, 0.5751, 0.7704], ["O", 0.0907, 0.1894, 0.9718], ["O", 0.1962, 0.5552, 0.6413], ["Mg", 0.5932, 0.1304, 0.8309], ["O", 0.3169, 0.3875, 0.9616], ["Ti", 0.6293, 0.8549, 0.7836], ["O", 0.0542, 0.6877, 0.8725], ["O", 0.258, 0.0056, 0.6416], ["O", 0.7867, 0.2508, 0.4831], ["Mg", 0.4622, 0.3193, 0.6787], ["Mg", 0.6657, 0.7013, 0.5228], ["O", 0.086, 0.2329, 0.6021], ["Mg", 0.6786, 0.7212, 0.9356], ["O", 0.5118, 0.7085, 0.9546], ["O", 0.7882, 0.7993, 0.4902], ["Ti", 0.3319, 0.2217, 0.8427], ["O", 0.1367, 0.2174, 0.7855], ["O", 0.7359, 0.0982, 0.7065], ["O", 0.5654, 0.8031, 0.557], ["O", 0.721, 0.5555, 0.9557], ["O", 0.0015, 0.7131, 0.779], ["Ti", 0.6647, 0.4613, 0.9104], ["O", 0.7506, 0.328, 0.7206], ["Mg", 0.4762, 0.764, 0.693], ["Mg", 0.3672, 0.1051, 0.5224], ["Mg", 0.558, 0.1581, 0.5925], ["O", 0.3586, 0.8565, 0.9772], ["O", 0.2017, 0.0882, 0.5456], ["Mg", 0.2577, 0.2651, 0.7419], ["O", 0.3929, 0.6029, 0.8898], ["O", 0.5151, 0.2005, 0.5369], ["O", 0.9849, 0.9518, 0.4842], ["Mg", 0.9159, 0.0434, 0.7032], ["Ti", 0.9061, 0.3825, 0.7105], ["O", 0.978, 0.4069, 0.6595], ["O", 0.5428, 0.4291, 0.7189], ["O", 0.8357, 0.2205, 0.6367], ["O", 0.6218, 0.0108, 0.7896], ["Mg", 0.0264, 0.562, 0.6374], ["O", 0.7141, 0.4137, 0.6487], ["Ti", 0.0492, 0.0897, 0.9265], ["O", 0.9768, 0.0133, 0.5578], ["O", 0.0606, 0.9524, 0.8864], ["O", 0.7801, 0.546, 0.8138], ["O", 0.1312, 0.1015, 0.4575], ["Ti", 0.0723, 0.0808, 0.5147], ["O", 0.3983, 0.195, 0.7116], ["O", 0.9475, 0.5298, 0.5825], ["Ti", 0.309, 0.4804, 0.5973], ["O", 0.277, 0.3409, 0.8773], ["O", 0.8348, 0.2994, 0.5614], ["Ti", 0.0071, 0.308, 0.7935], ["Mg", 0.7488, 0.6966, 0.8407], ["Mg", 0.1812, 0.2911, 0.5529], ["O", 0.6114, 0.8263, 0.7289], ["O", 0.8021, 0.8212, 0.886], ["Mg", 0.1791, 0.3118, 0.9326], ["Mg", 0.4113, 0.8419, 0.5256], ["Mg", 0.5425, 0.6579, 0.6065], ["O", 0.6817, 0.0764, 0.8821], ["O", 0.8024, 0.8401, 0.5708], ["Mg", 0.7384, 0.1892, 0.7615], ["O", 0.5457, 0.4408, 0.8704], ["O", 0.3299, 0.729, 0.4918], ["Mg", 0.1618, 0.465, 0.8582], ["Mg", 0.0516, 0.571, 0.5304], ["O", 0.6312, 0.1069, 0.456], ["O", 0.0443, 0.2119, 0.8946], ["O", 0.1865, 0.2125, 0.6849], ["O", 0.6305, 0.6354, 0.4667], ["Ti", 0.2169, 0.9467, 0.8742], ["O", 0.6118, 0.1315, 0.9732], ["O", 0.2099, 0.5883, 0.8151], ["Mg", 0.6637, 0.1475, 0.5141], ["O", 0.5742, 0.216, 0.648], ["O", 0.0149, 0.3976, 0.8391], ["O", 0.3706, 0.2827, 0.7944], ["Mg", 0.759, 0.3773, 0.8247], ["O", 0.4645, 0.5309, 0.8014], ["Mg", 0.9505, 0.3634, 0.8977], ["Mg", 0.4095, 0.416, 0.9104], ["Mg", 0.0872, 0.6147, 0.9291], ["Ti", 0.3751, 0.9057, 0.6192], ["Ti", 0.7672, 0.9666, 0.909], ["Ti", 0.9185, 0.8518, 0.7614], ["Ti", 0.3597, 0.7204, 0.9311], ["Mg", 0.5846, 0.1837, 0.9152], ["O", 0.2461, 0.016, 0.7395], ["O", 0.71, 0.0675, 0.5687], ["O", 0.0895, 0.4536, 0.9161], ["O", 0.3133, 0.8298, 0.8939], ["O", 0.989, 0.7357, 0.9541], ["O", 0.441, 0.475, 0.4897], ["Mg", 0.3271, 0.577, 0.5178], ["O", 0.2674, 0.4413, 0.7287], ["Ti", 0.7173, 0.2378, 0.6713]]}, "definitions": "The barrier for holes is the channel's valence edge less the insulator's, and that for electrons is the insulator's conduction edge less the channel's. By our own rule, the glass's valence edge passes over one filled level for every 20 anions, which in oxides usually puts it 0.2 to 0.7 eV under the highest, and with nitrogen can put it further. Its conduction edge passes over up to as many empty levels that are spread over fewer than ten atoms.", "run_times": ["r²SCAN and HSE06 on the channel's crystal in our DFT code (8 atoms): 46 s on 16 vCPUs (Intel Xeon).", "melt, quench and vibrations of the glass with PET-MAD, 6 runs (120 atoms): 4,976 to 8,808 s each on 4 vCPUs (AMD EPYC).", "r²SCAN relaxation of the glass in our DFT code, 6 runs (120 atoms): 245 to 860 s each on 16 vCPUs (AMD EPYC, Intel Xeon).", "levels of the glass in our DFT code, once with HSE06 and twice with dielectric-dependent PBE0, 6 runs (120 atoms): 356 to 1,437 s each on 16 vCPUs (AMD EPYC, Intel Xeon).", "melt and quench of the insulator on the channel with PET-MAD, 10 runs (244 atoms): 561 to 2,334 s each on 16 vCPUs (AMD EPYC, Intel Xeon).", "r²SCAN relaxation of the stack in our DFT code, 10 runs (244 atoms): 209 to 630 s each on 16 vCPUs (AMD EPYC, Intel Xeon)."]}